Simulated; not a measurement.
{"formula": "LaSbSe", "space_group": "Imm2", "property": "Mössbauer parameters", "of": {"nucleus": "121Sb"}, "method": {"name": "r²SCAN+rVV10", "program": "dft", "known_error": "These runs use's own PAW data, which differ from the ground state's."}, "notes": ["The parameters are for atoms at rest. Velocities are for the γ ray of 37.13 keV. The coupling is eQVzz, for the ground level's tabulated quadrupole moment Q of −543 mb (Stone, IAEA, INDC(NDS)-0833, 2021). A site's number counts its element's sites in the structure's order.", "Spin–orbit coupling is left out, which can move the gradients at and beside Sb. In our tests it moved some heavy elements' by next to nothing, and Bi's in Bi₂Se₃ by over half."], "caution": "The crystal's structure or ground state is in some doubt; see the notes after the results.", "values": {"sites": {"Sb1": {"isomer_shift_mm_per_s": -1.03, "quadrupole_coupling_mm_per_s": 19.81, "Vzz_1e21_V_per_m2": -45.2, "asymmetry": 0.14, "Vzz_axis": "along b"}, "Sb2": {"isomer_shift_mm_per_s": -1.05, "quadrupole_coupling_mm_per_s": 19.85, "Vzz_1e21_V_per_m2": -45.3, "asymmetry": 0.1, "Vzz_axis": "along b"}}, "mean_isomer_shift_mm_per_s": -1.04}, "structure": {"cell": {"a": 4.252, "b": 18.529, "c": 4.256}, "sites": [["La", "4d", 0, 0.149, 0], ["Sb", "2a", 0, 0, 0.498], ["Sb", "2b", 0, 0.5, 0.5138], ["Se", "4d", 0, 0.3142, 0.0005]], "relaxed_in": "r²SCAN+rVV10", "starting_structure": "a calculated one from the Alexandria database"}, "ground_state": {"method": "r²SCAN+rVV10", "program": "dft", "energy_above_hull_meV_per_atom": null, "magnetic_order": "none"}, "notes_on_the_results": {"notes": ["By Löwdin's projections in the DFT code, Sb1's valence shell holds 1.66 s and 3.41 p electrons, of which the p orbital along the axis of Vzz holds 1.43 electrons, and the two across it 0.99 each on average; Sb2's valence shell holds 1.66 s and 3.41 p electrons, of which the p orbital along the axis of Vzz holds 1.43 electrons, and the two across it 0.99 each on average. These counts move charge from anions to cations, so they compare only between sites with like neighbours, and to about 0.03 electron. In our tests such counts followed large changes of a gradient, but not always those of about 10%. In a few test crystals an s electron was worth about −19 mm/s of shift, and a p electron +1.", "The isomer shift is against InSb, from the density at the nucleus by a straight line that is fitted to the measured shifts of 16 sites. How well it ranks similar crystals hasn't been tested.", "The remaining notes are on the crystal's structure and ground state.", "The ground state's bands, in r²SCAN+rVV10, touch or overlap only slightly, and that functional can close a real gap.", "We don't give the energy above the hull, which is in doubt."]}, "run_times": {"this_property": ["r²SCAN+rVV10 single point with electric field gradients (6 atoms, 2,352 k-points): 3.9 min on 4 vCPUs (Intel Xeon).", "r²SCAN+rVV10 single point with electric field gradients on a coarser k-mesh as a check (6 atoms, 1,125 k-points): 60 s on 4 vCPUs (Intel Xeon).", "r²SCAN+rVV10 single point (6 atoms, 512 k-points): 34 s on 4 vCPUs (AMD EPYC).", "Together these used 22 vCPU-minutes."]}}